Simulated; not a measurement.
{"formula": "AgAu2Bi", "space_group": "P4/mmm", "property": "band gap", "method": {"name": "HSE06, without phonons or spin–orbit coupling, but for the values that name the coupling", "program": "dft", "known_error": "In our tests HSE06 closed several narrow gaps, of up to 0.3 eV, and an optical one of 0.75 eV. A zero can also be false where the real crystal has a lower symmetry."}, "values": {"band_gap_eV": 0.0, "band_gap_with_spin_orbit_eV": 0.0}, "structure": {"cell": {"a": 3.638, "c": 6.213}, "sites": [["Ag", "1a", 0, 0, 0], ["Au", "2h", 0.5, 0.5, 0.226], ["Bi", "1b", 0, 0, 0.5]], "relaxed_in": "r²SCAN", "starting_structure": "a calculated one from the Alexandria database"}, "ground_state": {"method": "r²SCAN", "program": "dft", "energy_above_hull_meV_per_atom": 116, "band_gap_eV": 0.0, "band_gap_with_spin_orbit_eV": 0.0, "magnetic_order": "none"}, "notes_on_the_results": {"notes": ["When HSE06 is made self-consistent with spin–orbit coupling, there is still no gap."]}, "run_times": {"this_property": ["HSE06 single point with band energies (4 atoms, 216 k-points, bands at 9 k-points): 15 s on 16 vCPUs (AMD EPYC).", "r²SCAN+SOC single point with band energies (4 atoms, 384 k-points, with a search for the band edges over many further k-points): 9 s on 16 vCPUs (AMD EPYC).", "HSE06+SOC single point with band energies (4 atoms, 216 k-points, bands at 4 k-points): 72 s on 16 vCPUs (AMD EPYC).", "Together these used 26 vCPU-minutes."]}}